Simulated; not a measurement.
{"material": "amorphous SiO₂/largely crystalline HfO₂ with an oxide layer of Eu", "family": "dipole layers between amorphous silica and largely crystalline hafnia", "design": {"dopant": "Eu", "codopant": null, "share": 50}, "added_cations_1e14_per_cm2": {"Eu": 7.26}, "method": "Learned potentials made this structure. NEP89 quenched the two films, and PET-MAD relaxed them, and then, with every mass set to 25 u, melted the middle of the stack at 5000 K, held it at 3200 K for 4.5 ps, cooled it to 1400 K in 9 ps and then to 100 K, and relaxed it. r²SCAN in VASP at 420 eV (PAW, Γ point, dipole correction) then relaxed it for up to 12 steps, towards 0.12 eV/Å. Atoms tagged 0 stayed where the potentials put them, and those tagged 2 moved as one body. A threshold shift is the vacuum step of a blank, which is the same stack with a layer of HfO₂, less this stack's. The learned potential is poor for open 4f shells, so it melted Y in place of Eu, and only the DFT relaxation tells the two apart. There Eu is trivalent, with its 4f electrons held in the core, so their levels are left out of the gap. Our DFT code has no PAW file of Eu, Gd or Yb with 4f in the core, so VASP calculated these cells. The undoped ones are our DFT code's.", "check_against_measurements": "This method missed its check: for six elements, differences between mean shifts were 0.32 V off, where 0.25 was allowed and predicting no change gives 0.44. That supports a large change's direction, and not its size. The other quantities are unchecked. No measured shift was compared for Eu.", "limits": "There is no silicon channel, gate metal or fixed charge, and the layer was put at the interface by hand. The potentials have no explicit long-range electrostatics. PET-MAD's energies favour large dipoles more than r²SCAN's do, so it probably exaggerates differences between layers. The slab's free faces can set its gap. The melt's height is fixed by an assumed volume for each oxide, which the added thickness mostly repeats.", "note": "This is one small glass. Its step scatters from glass to glass by 0.6 to 1.2 V, depending on the layer, so only the mean of many is a prediction. A state's shares are of its weight inside VASP's PAW spheres, and another division would give other shares.", "zero_of_the_shifts": "The blank only adds HfO₂ to HfO₂, which should shift nothing, yet its vacuum step lies 0.26 ± 0.05 V from that of the stack with no layer, for an unknown cause. So the zero of these shifts is unsure by about that much, and those from the blank were mostly more negative than the measured ones.", "threshold_shift_of_all_cells_V": {"mean": -0.406, "standard_error": 0.071, "cells": 128, "mean_from_the_stack_with_no_layer": -0.141}, "r2SCAN": {"vacuum_step_hafnia_less_silica_eV": -1.234, "slab_gap_eV": 4.003, "highest_filled_state_shares": {"Si": 0.0, "O": 0.92, "Hf": 0.08, "Eu": 0.0}, "lowest_empty_state_shares": {"Si": 0.0, "O": 0.14, "Hf": 0.19, "Eu": 0.66}, "threshold_shift_V": -0.033, "largest_force_left_eV_per_angstrom": 0.133, "dopants": {"Eu": {"effective_coordination_number": 5.04, "oxygen_bond_angstrom": 2.292, "share_of_its_oxygens_on_Si": 0.58, "share_of_its_oxygens_on_Hf": 0.58}}, "Si_O_Si_bridges": 40, "oxygens_on_one_Si": 16, "O_O_bonds": 0}, "structure_from_the_learned_potentials": {"cell_angstrom": [10.5, 10.5, 29.0], "elements": "Si O Si O O O O O O Si O O Si O O O Si O O O Si O O O Si O O O O O Si O Si Si Si Si Si Si O O O O O Si Si O O O Si O O Si O Si Si O O Si O Si O O O O Si O O O O O Si O O O O Hf O O O O Hf O O Hf O Hf Hf O O O O O Hf O Hf O Hf O Hf Hf Hf O Hf O Hf O Hf O Hf O O Hf O O Hf O Hf O O O O O O Hf Hf Hf Hf O O O O Hf O O O O O O O O O Hf O O Eu O Eu Eu Eu O O O Eu Eu O O Eu O O O O O Eu O", "tags": "11010110011110111000000011111010111100011100100100101001100110111001000112222112122212121111211211121212221122211211221112111221122222221111221211111111111111111111", "positions_angstrom": [[0.33, 4.839, 12.204], [10.285, 1.221, 13.325], [9.562, 9.841, 6.358], [1.391, 7.457, 9.788], [8.583, 8.67, 5.75], [9.892, 3.755, 11.528], [2.048, 1.36, 11.795], [3.155, 3.699, 7.913], [9.185, 4.072, 5.653], [2.007, 6.21, 16.588], [3.347, 0.989, 9.47], [1.362, 5.268, 11.06], [8.017, 8.395, 9.449], [2.905, 9.26, 7.646], [3.625, 9.029, 10.235], [5.926, 3.52, 9.825], [2.853, 9.925, 9.174], [1.441, 1.63, 7.349], [7.373, 2.01, 5.833], [2.531, 6.176, 7.363], [7.741, 3.559, 6.284], [5.068, 5.57, 7.643], [2.299, 7.861, 5.422], [6.284, 1.317, 8.104], [1.376, 0.99, 13.221], [1.562, 2.854, 9.688], [9.571, 8.661, 9.078], [2.01, 4.608, 16.414], [8.053, 0.255, 12.343], [8.574, 0.166, 7.375], [4.515, 6.312, 12.577], [7.752, 3.458, 7.94], [2.328, 6.436, 10.599], [6.906, 2.526, 9.022], [5.355, 3.695, 11.348], [6.985, 0.283, 11.133], [7.122, 0.737, 6.848], [2.515, 6.272, 5.745], [0.587, 4.054, 7.368], [2.107, 1.756, 14.493], [7.18, 9.64, 10.007], [3.461, 5.745, 9.7], [2.121, 0.061, 5.445], [1.067, 1.28, 5.78], [9.208, 7.611, 12.043], [4.037, 5.784, 5.268], [10.129, 0.573, 5.445], [1.252, 10.023, 9.613], [3.575, 5.255, 8.197], [0.416, 9.106, 6.87], [5.253, 5.307, 11.57], [7.108, 8.424, 6.449], [8.689, 8.105, 13.51], [5.492, 5.781, 6.082], [1.964, 9.177, 6.32], [3.113, 6.949, 11.953], [5.26, 7.718, 12.956], [1.657, 3.068, 8.085], [7.347, 8.009, 8.008], [2.734, 2.083, 10.517], [8.16, 7.396, 10.788], [6.373, 9.893, 6.29], [9.876, 6.193, 12.562], [3.842, 3.051, 11.252], [0.402, 8.72, 9.982], [0.985, 2.749, 5.071], [1.237, 5.369, 5.197], [7.584, 1.706, 10.318], [6.233, 7.219, 5.816], [6.572, 4.59, 5.756], [0.334, 4.105, 5.768], [10.367, 8.641, 11.531], [10.399, 9.666, 18.848], [2.28, 8.17, 22.109], [0.517, 3.237, 23.924], [4.029, 7.056, 22.396], [5.775, 5.65, 21.91], [7.337, 1.356, 14.878], [4.259, 1.553, 20.191], [7.534, 0.43, 23.861], [5.822, 0.126, 19.834], [4.025, 3.241, 23.922], [0.524, 0.428, 23.867], [4.023, 1.805, 22.397], [0.171, 4.621, 19.171], [0.529, 7.054, 22.402], [9.28, 6.016, 19.738], [7.521, 3.239, 23.92], [7.814, 4.559, 19.49], [9.187, 7.164, 18.078], [2.118, 6.649, 18.198], [0.625, 6.906, 16.021], [9.272, 4.389, 23.497], [3.176, 1.303, 17.06], [5.927, 5.652, 19.769], [2.268, 0.393, 21.912], [9.256, 0.461, 19.749], [7.49, 9.645, 19.119], [6.748, 3.276, 14.842], [2.271, 4.388, 23.497], [2.416, 10.425, 15.639], [5.773, 2.921, 22.102], [0.126, 8.715, 17.178], [4.022, 5.68, 23.863], [0.519, 1.803, 22.395], [4.036, 8.488, 23.924], [7.393, 8.122, 17.618], [0.547, 6.843, 20.35], [5.774, 4.39, 23.491], [7.529, 8.489, 23.922], [5.78, 8.173, 22.1], [3.904, 7.965, 18.192], [2.326, 9.078, 17.199], [9.272, 5.649, 21.916], [2.019, 5.491, 19.849], [5.434, 3.912, 18.832], [9.282, 9.641, 23.493], [9.283, 8.171, 22.109], [2.589, 3.664, 19.12], [0.345, 1.675, 20.209], [8.679, 9.132, 16.398], [0.534, 8.486, 23.929], [1.942, 9.982, 13.512], [4.062, 2.472, 18.51], [7.37, 2.905, 18.462], [7.525, 1.805, 22.391], [5.782, 9.638, 23.492], [7.478, 6.934, 20.282], [4.439, 9.28, 19.505], [5.777, 0.396, 21.91], [7.52, 5.682, 23.869], [7.529, 7.056, 22.396], [4.026, 0.43, 23.865], [2.27, 2.917, 22.112], [9.278, 0.396, 21.906], [2.266, 5.645, 21.914], [6.287, 3.126, 12.559], [5.883, 1.363, 18.082], [3.943, 6.476, 20.062], [7.452, 1.585, 20.257], [0.523, 5.678, 23.874], [2.281, 9.639, 23.497], [9.116, 1.859, 18.206], [9.271, 2.923, 22.104], [8.57, 2.5, 12.398], [4.868, 2.771, 15.352], [5.236, 7.528, 15.16], [9.042, 6.204, 14.828], [3.945, 9.472, 12.296], [0.404, 10.142, 15.752], [4.21, 9.804, 14.805], [1.111, 4.484, 13.559], [0.657, 2.73, 18.403], [5.494, 0.637, 15.984], [3.456, 6.889, 16.209], [5.728, 6.862, 18.201], [2.927, 3.823, 14.606], [7.367, 3.655, 16.668], [5.497, 0.319, 11.698], [5.556, 9.0, 16.922], [7.22, 6.92, 15.828], [4.336, 5.537, 13.993], [8.975, 10.211, 14.375], [8.301, 4.303, 14.076]]}, "structure_after_r2SCAN": {"cell_angstrom": [10.5, 10.5, 29.0], "elements": "Si O Si O O O O O O Si O O Si O O O Si O O O Si O O O Si O O O O O Si O Si Si Si Si Si Si O O O O O Si Si O O O Si O O Si O Si Si O O Si O Si O O O O Si O O O O O Si O O O O Hf O O O O Hf O O Hf O Hf Hf O O O O O Hf O Hf O Hf O Hf Hf Hf O Hf O Hf O Hf O Hf O O Hf O O Hf O Hf O O O O O O Hf Hf Hf Hf O O O O Hf O O O O O O O O O Hf O O Eu O Eu Eu Eu O O O Eu Eu O O Eu O O O O O Eu O", "tags": "11010110011110111000000011111010111100011100100100101001100110111001000112222112122212121111211211121212221122211211221112111221122222221111221211111111111111111111", "positions_angstrom": [[0.173, 4.79, 12.05], [10.193, 1.186, 13.232], [9.562, 9.841, 6.358], [1.298, 7.436, 9.782], [8.583, 8.67, 5.75], [9.68, 3.82, 11.277], [2.048, 1.251, 11.789], [3.155, 3.699, 7.913], [9.185, 4.072, 5.653], [1.686, 6.102, 16.528], [3.338, 0.945, 9.476], [1.3, 5.224, 11.002], [7.967, 8.417, 9.443], [2.905, 9.26, 7.646], [3.594, 8.941, 10.195], [5.834, 3.497, 9.772], [2.839, 9.888, 9.17], [1.441, 1.63, 7.349], [7.373, 2.01, 5.833], [2.531, 6.176, 7.363], [7.741, 3.559, 6.284], [5.068, 5.57, 7.643], [2.299, 7.861, 5.422], [6.284, 1.317, 8.104], [1.269, 0.904, 13.176], [1.54, 2.812, 9.682], [9.518, 8.732, 9.092], [1.61, 4.499, 16.342], [7.951, 0.188, 12.273], [8.574, 0.166, 7.375], [4.454, 6.275, 12.506], [7.752, 3.458, 7.94], [2.251, 6.412, 10.568], [6.877, 2.538, 9.007], [5.268, 3.691, 11.291], [6.885, 0.282, 11.076], [7.122, 0.737, 6.848], [2.515, 6.272, 5.745], [0.587, 4.054, 7.368], [1.975, 1.651, 14.457], [7.081, 9.649, 9.947], [3.413, 5.745, 9.691], [2.121, 0.061, 5.445], [1.067, 1.28, 5.78], [9.126, 7.577, 12.009], [4.037, 5.784, 5.268], [10.129, 0.573, 5.445], [1.243, 10.001, 9.634], [3.575, 5.255, 8.197], [0.416, 9.106, 6.87], [5.215, 5.311, 11.48], [7.108, 8.424, 6.449], [8.546, 8.037, 13.458], [5.492, 5.781, 6.082], [1.964, 9.177, 6.32], [3.027, 6.907, 11.933], [5.181, 7.672, 12.932], [1.657, 3.068, 8.085], [7.347, 8.009, 8.008], [2.7, 2.03, 10.513], [8.091, 7.397, 10.749], [6.373, 9.893, 6.29], [9.792, 6.156, 12.49], [3.757, 3.049, 11.239], [0.347, 8.724, 9.994], [0.985, 2.749, 5.071], [1.237, 5.369, 5.197], [7.511, 1.711, 10.306], [6.233, 7.219, 5.816], [6.572, 4.59, 5.756], [0.334, 4.105, 5.768], [10.293, 8.626, 11.539], [10.104, 9.585, 18.799], [1.936, 8.054, 21.968], [0.173, 3.12, 23.783], [3.685, 6.94, 22.254], [5.43, 5.534, 21.769], [7.199, 1.336, 14.75], [3.928, 1.439, 20.096], [7.189, 0.314, 23.72], [5.506, 0.033, 19.723], [3.681, 3.124, 23.781], [0.179, 0.311, 23.725], [3.678, 1.689, 22.256], [-0.137, 4.522, 18.99], [0.185, 6.937, 22.261], [8.97, 5.87, 19.616], [7.176, 3.123, 23.779], [7.475, 4.457, 19.373], [8.947, 7.069, 17.999], [1.78, 6.563, 18.12], [0.36, 6.866, 15.934], [8.927, 4.273, 23.356], [2.721, 1.29, 17.052], [5.61, 5.541, 19.643], [1.923, 0.277, 21.771], [8.924, 0.393, 19.629], [7.194, 9.572, 19.057], [6.529, 3.218, 14.719], [1.926, 4.272, 23.356], [2.184, 10.336, 15.64], [5.428, 2.805, 21.961], [-0.152, 8.637, 17.156], [3.677, 5.564, 23.722], [0.174, 1.687, 22.254], [3.691, 8.372, 23.783], [7.137, 8.016, 17.603], [0.204, 6.713, 20.236], [5.43, 4.274, 23.35], [7.184, 8.373, 23.78], [5.435, 8.057, 21.959], [3.61, 7.823, 18.161], [2.094, 8.955, 17.146], [8.928, 5.533, 21.775], [1.672, 5.375, 19.731], [5.109, 3.812, 18.728], [8.938, 9.525, 23.352], [8.938, 8.055, 21.967], [2.291, 3.574, 19.062], [-0.004, 1.601, 20.078], [8.422, 9.067, 16.394], [0.189, 8.37, 23.788], [1.721, 9.874, 13.512], [3.738, 2.38, 18.441], [7.035, 2.814, 18.353], [7.18, 1.689, 22.25], [5.437, 9.522, 23.351], [7.157, 6.83, 20.124], [4.145, 9.169, 19.414], [5.432, 0.28, 21.769], [7.176, 5.566, 23.728], [7.184, 6.94, 22.255], [3.681, 0.314, 23.724], [1.926, 2.801, 21.971], [8.933, 0.28, 21.764], [1.921, 5.529, 21.773], [6.158, 3.121, 12.522], [5.541, 1.281, 18.003], [3.615, 6.393, 19.931], [7.113, 1.504, 20.141], [0.179, 5.562, 23.733], [1.936, 9.522, 23.356], [8.755, 1.752, 18.079], [8.927, 2.807, 21.962], [8.512, 2.5, 12.378], [4.68, 2.641, 15.269], [4.997, 7.399, 15.167], [8.865, 6.143, 14.806], [3.82, 9.458, 12.29], [0.186, 10.098, 15.779], [3.976, 9.695, 14.804], [0.889, 4.275, 13.392], [0.395, 2.576, 18.16], [5.398, 0.516, 15.874], [3.159, 6.688, 16.138], [5.415, 6.727, 18.07], [2.726, 3.762, 14.548], [7.057, 3.593, 16.578], [5.394, 0.33, 11.641], [5.342, 8.904, 16.916], [7.024, 6.839, 15.827], [4.247, 5.433, 13.886], [8.842, 10.151, 14.318], [8.162, 4.199, 14.046]]}, "run_times": ["melt and quench of 2 cells with the learned potential PET-MAD, 64 runs (164 atoms): 2,331 to 5,099 s each on 4 vCPUs (AMD EPYC, Intel Xeon).", "r²SCAN relaxation in VASP, 128 runs (164 atoms): 930 to 4,250 s each on 16 vCPUs (AMD EPYC, Intel Xeon).", "HSE06 single point in VASP, 4 runs (164 atoms): 1,273 to 1,551 s each on 16 vCPUs (AMD EPYC)."]}